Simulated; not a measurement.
{"formula": "InN", "space_group": "P6_3mc", "property": "point defect", "of": {"defect": "S on N's site"}, "method": {"name": "r²SCAN supercell at one k-point, searched from several starting structures in PBEsol, relaxed in VASP, given its energies by single points in our DFT code, corrected for its size, and set against HSE06's band edges, with VASP's changes of energy in a larger supercell of 140 atoms", "program": "VASP 6.6.1 for the supercells' structures, with our DFT code for their energies, our DFT code for the band edges and the permittivity, and pydefect 0.10.1 for the correction", "known_error": "Twenty donors' levels were 0.15 eV from measured ones on average, but the seven deeper than 0.1 eV were 0.4 off and the worst 1.4; formation energies were 0.5 eV off for Schottky and Frenkel pairs, nearly all in halides, and a like calculation of neutral oxygen vacancies was 0.8 eV off; those tests had no larger supercell and no host whose gap r²SCAN closes. All those tests but the oxygen vacancies' had VASP's energies for the supercells, and not our DFT code's. The cells weren't relaxed again in our DFT code, which would usually change the energies only slightly."}, "notes": ["Charges from +1 to −1 were calculated, in a supercell of 72 atoms whose images lie 10.6 Å apart. There, at one mean-value k-point, away from Γ, VASP relaxed nine defect structures with PBEsol, and then, with r²SCAN, the best at each charge that the defect held. A relaxation stops, often at its first step in the second functional, once it is predicted to gain under 4 meV more in the first or 8 meV in the second, and that gain is counted. One that runs out of steps may have up to 50 meV left. The size correction (after Kumagai and Oba) uses a static permittivity of 13.3 to 15.8 by axis, from our DFT code's perturbation theory with r²SCAN. That functional gives this crystal a direct gap of only 0.07 eV, so the permittivity is a rough one, from a coarse k-mesh that avoids the points of high symmetry."], "caution": "Some of these results are doubtful; see the notes after them.", "values": {"host_band_gap_eV": 0.67, "stable_charges": [1, 0], "further_charges_may_be_stable": true, "transition_levels": [{"charges": "+1/0", "above_valence_band_eV": 0.67, "below_conduction_band_eV": 0.0, "kind": "shallow donor"}], "formation_energy_with_fermi_level_at_valence_band_top_eV": {"+1": -0.98, "0": -0.31}, "formation_energy_with_fermi_level_in_mid_gap_eV": -0.64, "growth_for_these_energies": {"chemical_potentials_from_elements_at_0_K_eV": {"S": -1.4, "N": -0.2}, "in_equilibrium_with": ["elemental In", "solid InS from the Materials Project"]}}, "structure": {"cell": {"a": 3.548, "c": 5.722}, "sites": [["In", "2b", "1/3", "2/3", 0], ["N", "2b", "1/3", "2/3", 0.3794]], "relaxed_in": "r²SCAN", "starting_structure": "a measured one from the Crystallography Open Database"}, "ground_state": {"method": "r²SCAN", "program": "our DFT code", "energy_above_hull_meV_per_atom": 0, "magnetic_order": "none"}, "notes_on_the_results": {"notes": ["Its formation energy is below zero at every Fermi level, so either the crystal takes up this defect in bulk, or a competing phase that would limit it isn't listed.", "Aligned by the mean electrostatic potential, HSE06's valence-band top lies 0.47 eV below r²SCAN's, and its conduction-band bottom 0.12 eV above r²SCAN's, whose gap is 0.08 eV with the supercell's settings. Unless it is said below, a deep level stays put while those edges move, so its depth changes by that edge's shift.", "The formation energies and levels are from single points in our DFT code with r²SCAN, at the same k-point, on the structures that VASP relaxed: the perfect cell's and the defect's at a charge of +1. The elements' energies are our DFT code's too, as the chemical potentials are. The structures, the spins, the orbitals that decide which states count, the band masses and the changes in the larger supercell are VASP's. So are r²SCAN's own gap and band edges above.", "With r²SCAN, VASP also relaxed the states that are stable or nearly so in a larger supercell, of 140 atoms whose images lie 13.6 Å apart, and corrected them likewise. That changed their energies by −0.12 eV at +1. The results include those changes, while the structures and any other state's energy are the first cell's. Counting from the valence-band top, the first cell alone gave (+1/0) shallow, under 0.01 eV from the conduction-band bottom by a hydrogen-like model. A still larger cell might move the formation energy by up to as much again, either way.", "The level (+1/0) is shallow: no deeper state of its electron was found by a search that began in PBEsol, and a hydrogen-like model with a calculated band mass of 0.062 free-electron masses binds it by under 0.01 eV.", "At a charge of +1, it has 4 In at 2.47 to 2.51 Å, where N had 4 In at 2.16 Å.", "By these energies the crystal can't form from N₂ at 1000 K and 1 bar (−1.03 eV for N), so the growth that needs the least of that gas is taken, whether or not it is the best.", "At a charge of −1 each of the search's usual starting structures that settled in PBEsol left the extra electrons in its conduction band, which lies too low, or just below it, in an orbital that reaches far from the defect. In the perfect supercell, the best of nine other k-points puts the lowest empty level 1.12 eV higher than the usual one does. So four distorted starting structures were relaxed again at that k-point, whose total energies can't be set against the usual one's. None gave a settled structure with those electrons localised below the usual k-point's conduction band. A DX centre isn't ruled out.", "With so narrow a gap in r²SCAN the bands are far from parabolic, so the band mass is rough, and so is a shallow level's depth. Only the nearest neighbours are listed, so longer bonds may be left out.", "The remaining notes are on the crystal's structure and ground state.", "In r²SCAN, a gap as narrow as this crystal's is often half the real one, or less."]}, "run_times": {"this_property": ["Our DFT code, r²SCAN single point, 4 runs: from 3 s (4 atoms, 196 k-points) to 37 s (72 atoms, 1 k-point, charged cell) on 4 vCPUs, summing to 81 s.", "Our DFT code, HSE06 single point with band energies, 2 runs (4 atoms, 320 k-points): 15 s (bands at 1 k-point) and 22 s (bands at 3 k-points) on 16 vCPUs (AMD EPYC).", "Our DFT code, r²SCAN single point with band energies (4 atoms, 320 k-points, bands at 4 k-points): 4 s on 4 vCPUs (AMD EPYC).", "Our DFT code, r²SCAN DFPT permittivity and Born charges with their ground state (4 atoms, 144 k-points): 38 s on 4 vCPUs (AMD EPYC).", "Our DFT code, r²SCAN DFPT Γ-point phonons with their ground state (4 atoms, 144 k-points): 2.7 min on 4 vCPUs (AMD EPYC).", "pydefect, finite-size charge corrections, 9 runs: 2 to 3 s each on 4 vCPUs (AMD EPYC), summing to 21 s.", "Its runs, timed or not, include those on the perfect crystal, and any on an element, but not those behind its hull of competing phases."]}}